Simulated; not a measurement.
{"material": "Ag₃Sb on InGaP₂(001)", "family": "metallic compounds on III–V and II–VI semiconductors", "design": {"semiconductor": "InGaP2", "face": "(001)", "contact": "Ag3Sb"}, "name": "Ag₃Sb on InGaP₂(001)", "semiconductor": "InGaP2", "semiconductor_face": "(001)", "contact": "Ag3Sb", "contact_structure": "relaxed from COD 1510041", "contact_space_group": "Pmmn", "spin": "none, so any magnetic order is left out", "terminating_element": null, "segregated_element": null, "method": "Periodic cells of alternating semiconductor and contact, each with two interfaces and its own orientation of the contact, which takes the strain. The learned potential PET-MAD chose each cell's endings and arrangement. Our DFT code then relaxed all but the semiconductor's middle in r²SCAN (PAW, 480 eV). A barrier joins r²SCAN's Fermi level to the bulk's HSE06 band edges through the electrostatic potential in that middle, with spin–orbit coupling in the valence edge. It and the interface energy are means of the cell's two interfaces. The interface energy is against the bulk semiconductor and the strained contact, whose strain energy is the learned potential's, at the chemical potentials given, which are in the middle of any range that is left free, and against the pure element for any added atoms. That with no reservoir has each cell at the potentials that favour it least, of those that the two crystals allow with the difference between the two mixed elements held as given. A relaxation has settled once its forces are under 0.12 eV/Å and the next step promises under 0.03 eV, or once they are under 0.35 eV/Å and two steps have gained under 0.03 eV.", "check_against_measurements": {"summary": "This method failed its comparison with measurements on such contacts. Against 47 published barriers of cleanly laid contacts on III–V crystals, nearly all pure metals and two on an antimony-covered face, it was 0.30 eV off (root mean square), and 0.19 eV too low on average. The difference between two contacts on one crystal was 0.22 eV off, which is worse than the 0.17 eV of predicting none, though the difference between two semiconductors under one metal did beat that. These compounds, the ordered alloys and interface energies are unchecked. So these values are this method's, and aren't known to be a real contact's.", "properties": {}}, "notes": ["every interface is clean and at 0 K; the search lets the outer 3 to 4 Å of each crystal mix, which for a reactive metal can take up most or all of the contact, as that may be only 11 Å thick", "the search is short and can miss the lowest arrangement, and the barriers have no image lowering or band bending", "the k-mesh is shifted to leave out the zone's centre, so states at a band's very edge aren't sampled; a negative barrier means that the Fermi level lies in the band, and its size is rough", "VASP supplied the band edges' small steps from the k-mesh to the true extrema, and the spin–orbit shift", "the two mixed elements' chemical potentials differ as the energies of formation of InP and GaP do, or as nearly as the contact allows", "InGaP₂ is an ordered crystal, which stands for the alloy with equal parts"], "caution": "Some of these results are doubtful; see the notes after them.", "electron_barrier_eV": 1.0, "hole_barrier_eV": 0.73, "hse06_band_gap_eV": 1.73, "interface_energy_J_per_m2": 0.51, "interface_energy_with_no_reservoir_J_per_m2": 0.71, "values_are": "means over the cells", "cells_without_a_result": 0, "barrier_standard_error_eV": 0.1, "barrier_standard_error_is": "from the 0.14 eV by which such a contact's cells usually scatter", "chemical_potentials_against_the_elements_eV": {"In": -0.35, "Ga": -0.64, "P": -0.35, "Ag": 0.04, "Sb": 0.04}, "cells": [{"contact_face": "(100)", "contact_strains_percent": [6.5, -5.6], "area_angstrom2": 64.1, "formula": "Ag41Ga16In20P32Sb14", "electron_barrier_eV": 0.97, "hole_barrier_eV": 0.76, "interface_energy_J_per_m2": 0.48, "k_mesh": [4, 4, 1], "largest_force_eV_per_angstrom": 0.091, "relaxation_settled": true, "thickest_mixed_layer_angstrom": 0.0, "contact_atoms": 55, "contact_atoms_over_3.6_angstrom_from_the_semiconductors": 40, "structure_from_the_learned_potential": {"lattice_angstrom": [[8.004, 0.0, 0.0], [0.0, 8.004, 0.0], [2.59, 1.794, 42.006]], "species": ["Ag", "Ag", "Sb", "Ag", "Sb", "Ag", "Ag", "Ag", "Ag", "Ag", "Ag", "Ag", "Ag", "Sb", "Sb", "In", "In", "In", "In", "P", "P", "P", "P", "Ga", "Ga", "Ga", "Ga", "P", "P", "P", "P", "In", "In", "In", "In", "P", "P", "P", "P", "Ga", "Ga", "Ga", "Ga", "P", "P", "P", "P", "In", "In", "In", "In", "P", "P", "P", "P", "Ga", "Ga", "Ga", "Ga", "P", "P", "P", "P", "In", "In", "In", "In", "P", "P", "P", "P", "Ga", "Ga", "Ga", "Ga", "P", "P", "P", "P", "In", "In", "In", "In", "Sb", "Sb", "Ag", "Ag", "Ag", "Ag", "Ag", "Ag", "Ag", "Ag", "Ag", "Ag", "Sb", "Sb", "Ag", "Ag", "Ag", "Ag", "Sb", "Sb", "Ag", "Ag", "Ag", "Ag", "Ag", "Ag", "Ag", "Ag", "Ag", "Ag", "Sb", "Sb", "Ag", "Ag", "Sb", "Sb", "Ag", "Ag", "Ag", "Ag"], "cartesian_positions_angstrom": [[6.796, 3.001, -14.604], [2.807, 7.055, -14.576], [5.319, 0.535, -14.524], [4.164, 4.393, -14.529], [1.229, 4.697, -14.347], [0.179, 0.318, -14.434], [2.468, 2.03, -14.357], [6.587, 5.933, -14.109], [0.357, 2.58, -12.321], [4.34, 6.533, -12.281], [4.18, 1.465, -12.061], [2.842, 4.021, -12.012], [6.797, 0.034, -11.949], [5.771, 3.964, -11.872], [1.713, 7.972, -11.82], [2.012, 5.629, -9.926], [2.01, 2.337, -9.897], [6.004, 6.26, -9.892], [6.008, 1.661, -9.826], [0.016, 5.984, -8.369], [3.993, 6.026, -8.341], [0.019, 2.014, -8.324], [3.99, 2.014, -8.313], [0.034, -0.011, -7.038], [-0.022, 4.012, -7.016], [3.976, 8.005, -7.016], [4.028, 4.029, -7.021], [6.014, -0.003, -5.737], [6.005, 4.005, -5.701], [1.999, 8.0, -5.7], [2.005, 4.004, -5.724], [6.003, 6.003, -4.164], [6.003, 2.001, -4.164], [2.001, 6.003, -4.164], [2.001, 2.001, -4.164], [8.004, 6.003, -2.616], [0.0, 2.001, -2.616], [4.002, 6.003, -2.616], [4.002, 2.001, -2.616], [0.0, 0.0, -1.308], [0.0, 4.002, -1.308], [4.002, 8.004, -1.308], [4.002, 4.002, -1.308], [6.003, 0.0, 0.0], [6.003, 4.002, 0.0], [2.001, 8.004, 0.0], [2.001, 4.002, 0.0], [6.003, 6.003, 1.549], [6.003, 2.001, 1.549], [2.001, 6.003, 1.549], [2.001, 2.001, 1.549], [8.004, 6.003, 3.098], [0.0, 2.001, 3.098], [4.002, 6.003, 3.098], [4.002, 2.001, 3.098], [0.0, 0.0, 4.406], [0.0, 4.002, 4.406], [4.002, 8.004, 4.406], [4.002, 4.002, 4.406], [6.002, -0.005, 5.711], [6.004, 3.999, 5.711], [2.002, 7.999, 5.711], [2.001, 3.999, 5.711], [1.98, 1.998, 7.26], [5.982, 6.0, 7.262], [2.014, 6.0, 7.264], [6.016, 1.997, 7.262], [3.996, 1.999, 8.788], [7.999, 6.0, 8.79], [-0.003, 1.992, 8.845], [3.998, 5.994, 8.847], [-0.002, 4.036, 10.119], [4.001, 0.035, 10.118], [3.998, 3.956, 10.132], [-0.004, 7.959, 10.132], [1.988, 3.985, 11.44], [5.989, 7.986, 11.44], [6.01, 3.979, 11.443], [2.008, 7.98, 11.441], [1.667, 1.971, 12.99], [5.671, 5.974, 12.991], [6.357, 1.976, 12.997], [2.354, 5.978, 12.997], [4.001, 2.153, 14.941], [-0.002, 6.154, 14.943], [7.975, 1.12, 15.125], [3.973, 5.121, 15.124], [1.476, 3.584, 15.411], [5.476, 7.587, 15.411], [2.451, 7.621, 15.485], [6.451, 3.618, 15.493], [2.639, 1.622, 17.554], [6.634, 5.63, 17.554], [0.42, 7.793, 17.66], [4.415, 3.797, 17.666], [7.907, 2.655, 17.769], [3.898, 6.662, 17.772], [1.639, 4.966, 17.86], [5.642, 0.968, 17.86], [5.373, 7.108, 20.233], [1.389, 3.097, 20.232], [0.239, 6.208, 20.137], [4.247, 2.214, 20.147], [6.219, 4.232, 20.151], [2.237, 0.212, 20.147], [3.341, 5.14, 20.255], [7.362, 1.12, 20.24], [6.592, 5.892, 22.642], [2.611, 1.86, 22.639], [4.575, 3.908, 22.633], [0.606, 7.881, 22.608], [5.69, 0.757, 22.639], [1.705, 4.762, 22.673], [3.639, 6.816, 22.667], [7.64, 2.819, 22.619], [5.277, 7.103, 25.084], [1.337, 3.076, 25.015], [0.314, 6.193, 25.047], [4.309, 2.206, 25.068], [6.268, 4.263, 25.062], [2.244, 0.249, 25.162], [3.356, 5.064, 25.197], [7.344, 1.041, 25.02]]}, "structure_relaxed_in_r2scan": {"lattice_angstrom": [[8.004, 0.0, 0.0], [0.0, 8.004, 0.0], [2.582, 1.794, 42.125]], "species": ["Ag", "Ag", "Sb", "Ag", "Sb", "Ag", "Ag", "Ag", "Ag", "Ag", "Ag", "Ag", "Ag", "Sb", "Sb", "In", "In", "In", "In", "P", "P", "P", "P", "Ga", "Ga", "Ga", "Ga", "P", "P", "P", "P", "In", "In", "In", "In", "P", "P", "P", "P", "Ga", "Ga", "Ga", "Ga", "P", "P", "P", "P", "In", "In", "In", "In", "P", "P", "P", "P", "Ga", "Ga", "Ga", "Ga", "P", "P", "P", "P", "In", "In", "In", "In", "P", "P", "P", "P", "Ga", "Ga", "Ga", "Ga", "P", "P", "P", "P", "In", "In", "In", "In", "Sb", "Sb", "Ag", "Ag", "Ag", "Ag", "Ag", "Ag", "Ag", "Ag", "Ag", "Ag", "Sb", "Sb", "Ag", "Ag", "Ag", "Ag", "Sb", "Sb", "Ag", "Ag", "Ag", "Ag", "Ag", "Ag", "Ag", "Ag", "Ag", "Ag", "Sb", "Sb", "Ag", "Ag", "Sb", "Sb", "Ag", "Ag", "Ag", "Ag"], "cartesian_positions_angstrom": [[6.725, 3.006, -14.635], [2.763, 7.076, -14.605], [5.342, 0.456, -14.565], [4.17, 4.472, -14.618], [1.25, 4.657, -14.404], [0.183, 0.378, -14.509], [2.504, 2.055, -14.444], [6.661, 5.939, -14.163], [0.386, 2.551, -12.395], [4.384, 6.508, -12.353], [4.207, 1.454, -12.114], [2.847, 4.013, -12.037], [6.815, 0.039, -11.946], [5.779, 3.934, -11.876], [1.733, 7.97, -11.8], [2.007, 5.632, -9.923], [2.004, 2.318, -9.908], [5.993, 6.22, -9.9], [6.005, 1.688, -9.816], [0.009, 5.975, -8.361], [3.99, 6.017, -8.33], [0.021, 2.014, -8.318], [3.979, 1.998, -8.308], [0.026, -0.014, -7.038], [-0.034, 4.006, -7.008], [3.968, 7.999, -7.007], [4.021, 4.016, -7.016], [6.006, -0.001, -5.73], [5.995, 4.004, -5.693], [1.99, 8.0, -5.697], [1.994, 4.006, -5.721], [6.003, 6.003, -4.164], [6.003, 2.001, -4.164], [2.001, 6.003, -4.164], [2.001, 2.001, -4.164], [8.004, 6.003, -2.616], [0.0, 2.001, -2.616], [4.002, 6.003, -2.616], [4.002, 2.001, -2.616], [0.0, 0.0, -1.308], [0.0, 4.002, -1.308], [4.002, 8.004, -1.308], [4.002, 4.002, -1.308], [6.003, 0.0, 0.0], [6.003, 4.002, 0.0], [2.001, 8.004, 0.0], [2.001, 4.002, 0.0], [6.003, 6.003, 1.549], [6.003, 2.001, 1.549], [2.001, 6.003, 1.549], [2.001, 2.001, 1.549], [8.004, 6.003, 3.098], [0.0, 2.001, 3.098], [4.002, 6.003, 3.098], [4.002, 2.001, 3.098], [0.0, 0.0, 4.406], [0.0, 4.002, 4.406], [4.002, 8.004, 4.406], [4.002, 4.002, 4.406], [6.001, -0.004, 5.714], [6.003, 3.998, 5.714], [2.001, 7.999, 5.714], [1.999, 3.999, 5.714], [1.976, 1.997, 7.26], [5.978, 5.998, 7.261], [2.014, 5.998, 7.262], [6.016, 1.996, 7.261], [3.995, 1.997, 8.778], [7.997, 5.999, 8.779], [-0.006, 1.99, 8.837], [3.996, 5.992, 8.838], [-0.007, 4.031, 10.102], [3.996, 0.03, 10.102], [3.993, 3.955, 10.12], [-0.009, 7.958, 10.12], [1.978, 3.978, 11.42], [5.98, 7.981, 11.42], [6.008, 3.972, 11.424], [2.006, 7.973, 11.423], [1.691, 1.965, 12.975], [5.695, 5.969, 12.975], [6.322, 1.968, 12.987], [2.317, 5.969, 12.986], [3.992, 2.198, 14.932], [-0.008, 6.198, 14.933], [7.975, 1.125, 15.11], [3.974, 5.126, 15.108], [1.476, 3.582, 15.42], [5.48, 7.582, 15.421], [2.455, 7.65, 15.49], [6.456, 3.644, 15.501], [2.653, 1.671, 17.614], [6.652, 5.673, 17.619], [0.483, 7.804, 17.699], [4.478, 3.81, 17.704], [7.906, 2.652, 17.747], [3.898, 6.66, 17.74], [1.677, 4.919, 17.897], [5.677, 0.926, 17.893], [5.385, 7.103, 20.259], [1.409, 3.086, 20.276], [0.282, 6.136, 20.146], [4.29, 2.15, 20.153], [6.172, 4.266, 20.197], [2.196, 0.241, 20.186], [3.359, 5.134, 20.271], [7.39, 1.108, 20.258], [6.58, 5.91, 22.658], [2.602, 1.867, 22.673], [4.564, 3.918, 22.659], [0.603, 7.887, 22.636], [5.709, 0.756, 22.661], [1.73, 4.75, 22.714], [3.652, 6.818, 22.659], [7.66, 2.806, 22.638], [5.22, 7.128, 25.122], [1.311, 3.078, 25.072], [0.368, 6.142, 25.074], [4.367, 2.174, 25.096], [6.194, 4.361, 25.077], [2.193, 0.317, 25.195], [3.338, 5.05, 25.238], [7.348, 1.01, 25.048]]}}, {"contact_face": "(111)", "contact_strains_percent": [2.1, -6.8], "area_angstrom2": 96.1, "formula": "Ag50Ga24In30P48Sb18", "electron_barrier_eV": 1.03, "hole_barrier_eV": 0.7, "interface_energy_J_per_m2": 0.54, "rough_electron_barriers_at_the_semiconductors_upper_and_lower_faces_from_the_field_in_its_middle_eV": [0.97, 1.08], "k_mesh": [4, 2, 1], "largest_force_eV_per_angstrom": 0.056, "relaxation_settled": true, "thickest_mixed_layer_angstrom": 0.0, "contact_atoms": 68, "contact_atoms_over_3.6_angstrom_from_the_semiconductors": 47, "structure_from_the_learned_potential": {"lattice_angstrom": [[8.004, 0.0, 0.0], [0.0, 12.006, 0.0], [2.547, 3.934, 39.212]], "species": ["Ag", "Ag", "Ag", "Ag", "Ag", "Ag", "Ag", "Sb", "Ag", "Ag", "Sb", "Sb", "Sb", "Ag", "In", "In", "In", "In", "In", "In", "P", "P", "P", "P", "P", "P", "Ga", "Ga", "Ga", "Ga", "Ga", "Ga", "P", "P", "P", "P", "P", "P", "In", "In", "In", "In", "In", "In", "P", "P", "P", "P", "P", "P", "Ga", "Ga", "Ga", "Ga", "Ga", "Ga", "P", "P", "P", "P", "P", "P", "In", "In", "In", "In", "In", "In", "P", "P", "P", "P", "P", "P", "Ga", "Ga", "Ga", "Ga", "Ga", "Ga", "P", "P", "P", "P", "P", "P", "In", "In", "In", "In", "In", "In", "P", "P", "P", "P", "P", "P", "Ga", "Ga", "Ga", "Ga", "Ga", "Ga", "P", "P", "P", "P", "P", "P", "In", "In", "In", "In", "In", "In", "Sb", "Ag", "Ag", "Ag", "Sb", "Ag", "Ag", "Ag", "Ag", "Ag", "Ag", "Ag", "Ag", "Sb", "Ag", "Sb", "Ag", "Ag", "Sb", "Sb", "Ag", "Ag", "Ag", "Ag", "Ag", "Ag", "Ag", "Ag", "Sb", "Sb", "Ag", "Ag", "Ag", "Ag", "Sb", "Sb", "Ag", "Ag", "Ag", "Ag", "Ag", "Ag", "Ag", "Ag", "Sb", "Sb", "Ag", "Ag", "Ag", "Ag", "Sb", "Sb", "Ag", "Ag"], "cartesian_positions_angstrom": [[2.719, 7.145, -14.187], [6.997, 0.773, -14.096], [4.216, 4.819, -13.704], [4.381, 1.926, -13.322], [0.386, 10.651, -12.681], [7.858, 7.81, -12.971], [1.139, 2.214, -12.544], [1.223, 5.151, -12.73], [5.032, 8.128, -12.259], [2.869, 11.974, -11.963], [5.721, 11.693, -11.837], [2.219, 8.504, -11.663], [5.995, 4.082, -11.606], [3.204, 3.72, -11.329], [5.977, 6.469, -10.02], [5.959, 9.527, -9.911], [6.022, 1.817, -9.881], [2.011, 1.618, -9.85], [2.018, 6.099, -9.909], [2.014, 10.554, -9.7], [4.017, 1.974, -8.314], [4.042, 6.036, -8.363], [7.964, 6.053, -8.415], [7.949, 10.016, -8.351], [0.011, 1.972, -8.326], [4.039, 10.014, -8.279], [-0.034, -0.007, -7.001], [-0.002, 4.027, -7.08], [0.027, 8.014, -7.039], [4.043, 12.003, -6.973], [4.018, 4.012, -7.059], [3.972, 8.01, -7.004], [6.014, 0.007, -5.669], [6.016, 4.006, -5.734], [6.011, 7.999, -5.725], [1.998, 11.995, -5.717], [2.002, 4.012, -5.746], [1.991, 7.999, -5.7], [6.003, 10.005, -4.164], [6.003, 2.001, -4.164], [6.003, 6.003, -4.164], [2.001, 10.005, -4.164], [2.001, 2.001, -4.164], [2.001, 6.003, -4.164], [8.004, 10.005, -2.616], [0.0, 2.001, -2.616], [0.0, 6.003, -2.616], [4.002, 10.005, -2.616], [4.002, 2.001, -2.616], [4.002, 6.003, -2.616], [0.0, 0.0, -1.308], [0.0, 4.002, -1.308], [0.0, 8.004, -1.308], [4.002, 12.006, -1.308], [4.002, 4.002, -1.308], [4.002, 8.004, -1.308], [6.003, 0.0, 0.0], [6.003, 4.002, 0.0], [6.003, 8.004, 0.0], [2.001, 12.006, 0.0], [2.001, 4.002, 0.0], [2.001, 8.004, 0.0], [6.003, 10.005, 1.549], [6.003, 2.001, 1.549], [6.003, 6.003, 1.549], [2.001, 10.005, 1.549], [2.001, 2.001, 1.549], [2.001, 6.003, 1.549], [8.004, 10.005, 3.098], [0.0, 2.001, 3.098], [0.0, 6.003, 3.098], [4.002, 10.005, 3.098], [4.002, 2.001, 3.098], [4.002, 6.003, 3.098], [0.0, 0.0, 4.406], [0.0, 4.002, 4.406], [0.0, 8.004, 4.406], [4.002, 12.006, 4.406], [4.002, 4.002, 4.406], [4.002, 8.004, 4.406], [6.002, -0.016, 5.705], [6.007, 3.993, 5.714], [6.002, 8.005, 5.703], [2.003, 11.998, 5.714], [1.997, 3.998, 5.713], [2.003, 8.003, 5.71], [6.003, 1.98, 7.258], [6.001, 6.008, 7.252], [1.987, 1.997, 7.266], [1.99, 6.003, 7.266], [2.018, 9.999, 7.274], [5.999, 9.998, 7.272], [3.999, 1.988, 8.805], [4.002, 5.974, 8.799], [7.991, 1.966, 8.823], [7.99, 6.046, 8.812], [0.005, 9.998, 8.815], [4.011, 9.981, 8.842], [7.963, 4.018, 10.058], [4.008, 3.98, 10.122], [4.003, 0.008, 10.123], [4.021, 7.944, 10.129], [0.006, 11.959, 10.152], [0.011, 8.04, 10.173], [1.949, 3.969, 11.331], [6.014, 4.04, 11.444], [5.991, 0.016, 11.442], [5.999, 7.99, 11.47], [2.047, 7.987, 11.467], [2.027, 11.905, 11.487], [1.681, 1.967, 12.89], [1.82, 5.914, 12.942], [6.236, 2.041, 13.019], [5.652, 10.03, 12.984], [6.108, 6.01, 13.116], [2.425, 9.934, 13.122], [3.786, 3.133, 14.646], [7.887, 0.445, 14.736], [3.906, 5.996, 14.786], [0.238, 3.395, 14.788], [7.904, 9.388, 14.708], [0.202, 6.255, 15.074], [4.204, 9.987, 15.341], [4.988, 0.742, 15.432], [5.922, 7.656, 15.995], [2.031, 1.646, 16.38], [5.974, 4.549, 16.037], [1.598, 10.752, 16.435], [2.212, 4.781, 16.662], [2.98, 7.8, 16.704], [6.682, 10.964, 16.909], [7.142, 2.003, 17.124], [4.186, 2.887, 17.736], [0.098, 8.594, 17.744], [7.77, 5.736, 17.938], [3.809, 11.74, 17.899], [5.031, 9.029, 18.391], [1.196, 3.158, 18.755], [4.702, 6.021, 18.186], [0.814, 0.268, 18.779], [6.25, 3.868, 19.504], [2.269, 9.822, 19.35], [5.914, 0.965, 19.602], [2.042, 6.936, 19.399], [3.387, 4.368, 20.163], [7.233, 10.259, 20.032], [6.776, 7.377, 20.083], [3.077, 1.456, 20.264], [0.392, 5.08, 20.988], [4.409, 11.012, 21.082], [0.058, 2.175, 21.28], [4.047, 8.133, 21.198], [5.44, 5.529, 21.839], [1.396, 11.475, 21.666], [5.143, 2.638, 21.925], [1.044, 8.577, 21.642], [6.586, 0.337, 22.846], [2.488, 6.179, 22.646], [6.207, 9.424, 22.769], [2.262, 3.253, 22.775], [3.542, 0.677, 23.265], [7.634, 6.731, 23.26], [7.282, 3.841, 23.528], [3.077, 9.769, 23.453], [0.754, 1.678, 24.739], [4.619, 7.354, 24.171], [0.404, 10.781, 24.442], [4.378, 4.384, 24.493], [5.864, 1.911, 25.203], [1.722, 7.658, 25.038]]}, "structure_relaxed_in_r2scan": {"lattice_angstrom": [[8.004, 0.0, 0.0], [0.0, 12.006, 0.0], [2.56, 3.915, 39.225]], "species": ["Ag", "Ag", "Ag", "Ag", "Ag", "Ag", "Ag", "Sb", "Ag", "Ag", "Sb", "Sb", "Sb", "Ag", "In", "In", "In", "In", "In", "In", "P", "P", "P", "P", "P", "P", "Ga", "Ga", "Ga", "Ga", "Ga", "Ga", "P", "P", "P", "P", "P", "P", "In", "In", "In", "In", "In", "In", "P", "P", "P", "P", "P", "P", "Ga", "Ga", "Ga", "Ga", "Ga", "Ga", "P", "P", "P", "P", "P", "P", "In", "In", "In", "In", "In", "In", "P", "P", "P", "P", "P", "P", "Ga", "Ga", "Ga", "Ga", "Ga", "Ga", "P", "P", "P", "P", "P", "P", "In", "In", "In", "In", "In", "In", "P", "P", "P", "P", "P", "P", "Ga", "Ga", "Ga", "Ga", "Ga", "Ga", "P", "P", "P", "P", "P", "P", "In", "In", "In", "In", "In", "In", "Sb", "Ag", "Ag", "Ag", "Sb", "Ag", "Ag", "Ag", "Ag", "Ag", "Ag", "Ag", "Ag", "Sb", "Ag", "Sb", "Ag", "Ag", "Sb", "Sb", "Ag", "Ag", "Ag", "Ag", "Ag", "Ag", "Ag", "Ag", "Sb", "Sb", "Ag", "Ag", "Ag", "Ag", "Sb", "Sb", "Ag", "Ag", "Ag", "Ag", "Ag", "Ag", "Ag", "Ag", "Sb", "Sb", "Ag", "Ag", "Ag", "Ag", "Sb", "Sb", "Ag", "Ag"], "cartesian_positions_angstrom": [[2.738, 7.181, -14.244], [7.02, 0.782, -14.088], [4.236, 4.871, -13.708], [4.395, 1.956, -13.332], [0.41, 10.687, -12.737], [7.84, 7.865, -12.998], [1.16, 2.183, -12.57], [1.186, 5.267, -12.779], [5.072, 8.171, -12.272], [2.885, 11.97, -11.987], [5.744, 11.721, -11.809], [2.223, 8.514, -11.723], [5.894, 4.053, -11.561], [3.125, 3.748, -11.402], [5.98, 6.473, -10.026], [5.948, 9.554, -9.895], [6.032, 1.812, -9.831], [2.014, 1.668, -9.912], [2.018, 6.13, -9.945], [2.024, 10.588, -9.715], [4.002, 1.937, -8.303], [4.031, 6.022, -8.38], [7.974, 6.042, -8.428], [7.961, 9.996, -8.361], [0.042, 1.95, -8.321], [4.023, 9.998, -8.266], [-0.033, -0.022, -6.999], [-0.002, 4.015, -7.084], [0.023, 7.997, -7.042], [4.042, 11.994, -6.964], [4.016, 3.992, -7.068], [3.967, 7.987, -7.002], [6.016, -0.001, -5.666], [6.011, 4.006, -5.741], [6.007, 7.998, -5.726], [1.996, 11.99, -5.711], [2.002, 4.011, -5.749], [1.985, 7.999, -5.698], [6.003, 10.005, -4.164], [6.003, 2.001, -4.164], [6.003, 6.003, -4.164], [2.001, 10.005, -4.164], [2.001, 2.001, -4.164], [2.001, 6.003, -4.164], [8.004, 10.005, -2.616], [0.0, 2.001, -2.616], [0.0, 6.003, -2.616], [4.002, 10.005, -2.616], [4.002, 2.001, -2.616], [4.002, 6.003, -2.616], [0.0, 0.0, -1.308], [0.0, 4.002, -1.308], [0.0, 8.004, -1.308], [4.002, 12.006, -1.308], [4.002, 4.002, -1.308], [4.002, 8.004, -1.308], [6.003, 0.0, 0.0], [6.003, 4.002, 0.0], [6.003, 8.004, 0.0], [2.001, 12.006, 0.0], [2.001, 4.002, 0.0], [2.001, 8.004, 0.0], [6.003, 10.005, 1.549], [6.003, 2.001, 1.549], [6.003, 6.003, 1.549], [2.001, 10.005, 1.549], [2.001, 2.001, 1.549], [2.001, 6.003, 1.549], [8.004, 10.005, 3.098], [0.0, 2.001, 3.098], [0.0, 6.003, 3.098], [4.002, 10.005, 3.098], [4.002, 2.001, 3.098], [4.002, 6.003, 3.098], [0.0, 0.0, 4.406], [0.0, 4.002, 4.406], [0.0, 8.004, 4.406], [4.002, 12.006, 4.406], [4.002, 4.002, 4.406], [4.002, 8.004, 4.406], [6.001, -0.017, 5.71], [6.006, 3.99, 5.719], [6.0, 8.002, 5.712], [2.002, 12.002, 5.719], [1.996, 3.998, 5.716], [2.002, 7.997, 5.718], [6.001, 1.974, 7.259], [5.998, 6.0, 7.257], [1.983, 1.999, 7.271], [1.985, 5.994, 7.273], [2.017, 9.998, 7.269], [5.993, 9.996, 7.273], [3.997, 1.985, 8.807], [3.999, 5.953, 8.806], [7.986, 1.966, 8.828], [7.984, 6.03, 8.822], [0.005, 9.993, 8.811], [4.004, 9.974, 8.84], [7.946, 4.005, 10.082], [4.009, 3.965, 10.145], [3.99, 0.001, 10.112], [4.015, 7.929, 10.122], [0.003, 11.954, 10.144], [-0.002, 8.032, 10.167], [1.94, 3.931, 11.342], [6.004, 4.043, 11.494], [5.983, 0.022, 11.427], [5.989, 7.975, 11.458], [2.032, 7.958, 11.452], [2.017, 11.895, 11.491], [1.663, 1.936, 12.919], [1.821, 5.882, 12.945], [6.183, 2.013, 13.04], [5.681, 10.026, 12.953], [6.082, 6.038, 13.168], [2.436, 9.895, 13.088], [3.729, 3.139, 14.668], [7.868, 0.516, 14.775], [3.855, 6.059, 14.798], [0.244, 3.44, 14.807], [7.901, 9.357, 14.704], [0.18, 6.278, 15.05], [4.189, 9.991, 15.299], [4.956, 0.736, 15.428], [5.885, 7.638, 16.002], [2.052, 1.622, 16.4], [5.951, 4.606, 16.024], [1.583, 10.758, 16.418], [2.217, 4.747, 16.639], [2.991, 7.855, 16.794], [6.69, 10.98, 16.894], [7.114, 2.052, 17.144], [4.189, 2.868, 17.756], [0.07, 8.598, 17.742], [7.826, 5.742, 17.945], [3.835, 11.691, 17.892], [5.074, 9.014, 18.399], [1.21, 3.129, 18.757], [4.719, 6.045, 18.206], [0.829, 0.277, 18.765], [6.267, 3.87, 19.477], [2.264, 9.81, 19.341], [5.936, 0.982, 19.641], [2.051, 6.946, 19.436], [3.394, 4.4, 20.132], [7.23, 10.302, 20.037], [6.794, 7.372, 20.063], [3.11, 1.469, 20.259], [0.388, 5.108, 20.998], [4.368, 11.001, 21.059], [0.123, 2.235, 21.36], [4.076, 8.103, 21.253], [5.462, 5.527, 21.833], [1.406, 11.489, 21.641], [5.181, 2.662, 21.913], [1.056, 8.582, 21.624], [6.604, 0.35, 22.796], [2.444, 6.23, 22.72], [6.201, 9.454, 22.783], [2.337, 3.32, 22.785], [3.56, 0.687, 23.218], [7.605, 6.807, 23.275], [7.307, 3.891, 23.546], [3.059, 9.76, 23.453], [0.787, 1.693, 24.68], [4.581, 7.398, 24.227], [0.423, 10.79, 24.409], [4.442, 4.386, 24.467], [5.905, 1.907, 25.188], [1.702, 7.628, 25.134]]}}], "notes_on_the_results": {"notes": ["the search could add or remove atoms at the chemical potentials given, as if from a reservoir, and the interface energy includes what that gained; had the two crystals been their only source, with pure elements left over or the alloy's proportions shifted, the same cells would give 0.71 J/m², or less if those elements reacted in turn", "along (001) this ordered alloy is a stack of pure planes, and the search tried only three of each face's four endings, so which parent compound's layer meets the contact, and a surplus of up to a plane, may come from that limit or from only a slight preference"]}, "run_times": ["structure search with the learned potential PET-MAD, 2 runs (123 to 170 atoms): 533 to 815 s each on 16 vCPUs (AMD EPYC).", "r²SCAN relaxation in our DFT code, 2 runs (123 to 170 atoms): 135 to 256 s each on 16 vCPUs (Intel Xeon).", "r²SCAN single point in our DFT code (123 atoms): 2,175 s on 16 vCPUs (Intel Xeon).", "r²SCAN single point in our DFT code (170 atoms): 184 s on 16 vCPUs (AMD EPYC)."]}